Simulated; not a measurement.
{"formula": "LiBaNb2O6F", "space_group": "I-4m2", "property": "electric field gradients and quadrupole couplings", "method": {"name": "r²SCAN", "program": "dft", "known_error": "In our tests on 74 crystals, 83 quadrupole couplings of various elements lay typically 10% from the measured ones, and within 25% four times in five, though small ones can be far off."}, "notes": ["The gradients are for atoms at rest. Vzz is the tensor's principal value of largest size. A coupling is the size of eQVzz/h, for the isotope's tabulated quadrupole moment Q (Stone, IAEA, INDC(NDS)-0833, 2021). A site's number counts its element's sites in the structure's order.", "The remaining notes are on the crystal's structure and ground state.", "The gap in r²SCAN is typically 20 to 30% too narrow, by our tests."], "caution": "Some of these results are doubtful; see the notes after them.", "structure": {"cell": {"a": 3.854, "c": 20.841}, "sites": [["Li", "2a", 0, 0, 0], ["Ba", "2c", 0, 0.5, 0.25], ["Nb", "4f", 0, 0.5, 0.6261], ["O", "4e", 0, 0, 0.149], ["O", "4e", 0, 0, 0.3489], ["O", "4f", 0, 0.5, 0.5415], ["F", "2d", 0, 0.5, 0.75]], "relaxed_in": "r²SCAN", "starting_structure": "a calculated one from the Alexandria database"}, "values": {"sites": {"Li": {"Vzz_1e21_V_per_m2": 0.21, "asymmetry": 0.0, "isotope": "7Li", "quadrupole_coupling_size_MHz": 0.199, "highest_NQR_line_MHz": 0.099}, "Ba": {"Vzz_1e21_V_per_m2": -4.61, "asymmetry": 0.0, "isotope": "137Ba", "quadrupole_coupling_size_MHz": 26.3, "highest_NQR_line_MHz": 13.1}, "Nb": {"Vzz_1e21_V_per_m2": 9.13, "asymmetry": 0.04, "Vzz_axis": "along c (towards a neighbouring O)", "isotope": "93Nb", "quadrupole_coupling_size_MHz": 70.6, "highest_NQR_line_MHz": 11.8}, "O1": {"Vzz_1e21_V_per_m2": 3.38, "asymmetry": 0.3, "isotope": "17O", "quadrupole_coupling_size_MHz": 2.09, "highest_NQR_line_MHz": 0.616}, "O2": {"Vzz_1e21_V_per_m2": 3.84, "asymmetry": 0.03, "isotope": "17O", "quadrupole_coupling_size_MHz": 2.37, "highest_NQR_line_MHz": 0.712}, "O3": {"Vzz_1e21_V_per_m2": 1.74, "asymmetry": 0.82, "isotope": "17O", "quadrupole_coupling_size_MHz": 1.08, "highest_NQR_line_MHz": 0.293}, "F": {"Vzz_1e21_V_per_m2": 2.59, "asymmetry": 0.0}}}, "ground_state": {"method": "r²SCAN", "program": "dft", "energy_above_hull_meV_per_atom": 46, "magnetic_order": "none"}, "notes_on_the_results": {"notes": ["By Löwdin's projections, Nb's d orbitals hold 3.07 electrons, and dxy + dx²−y² − (dxz + dyz)/2 − dz² is −0.17, with z along the axis of Vzz. These counts move charge from anions to cations, so they compare only between sites with like neighbours, and to about 0.03 electron. A positive imbalance makes Vzz more positive, but uneven p orbitals, which aren't counted, often outweigh it.", "Where the asymmetry is near 1, Vzz's sign and axis say little."]}, "run_times": {"this_property": ["r²SCAN single point with electric field gradients (11 atoms, 256 k-points): 18 s on 4 vCPUs (Intel Xeon).", "r²SCAN single point (11 atoms, 256 k-points): 18 s on 4 vCPUs (Intel Xeon).", "Together these used 2.4 vCPU-minutes."]}}